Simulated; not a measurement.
{"title": "HF splitting its H–F bond, from starts over GeF₂ and O, on bare rutile GeO₂(110) (after 2 HF)", "sort": "a cation's further halogenation", "process": "chemical etching, by neutral molecules or atoms in a vacuum, with no ions, light or solvent", "equation": "*GeF₂ + HF(g) → *GeF₂–F + H (on 1 O)", "notation": "A star marks an atom that is bound to the rest of the solid, a dot a dangling bond, and (g) one molecule or atom in the gas. A cation is written with every halogen that touches it, shared ones included, and without its other anions, so that isn't its valence.", "surface": "bare rutile GeO₂(110). The surface had already been through *Ge + *O + HF(g) → *Ge–F + *O–H. Then came *GeF + *O + HF(g) → *GeF–F + *O–H. Each earlier step gave the lowest such product that a search found, whatever its barrier.", "molecules": ["HF, hydrogen fluoride"], "series": [{"series": "A molecule parts over two of the surface's atoms (the etchant: HF; the proton's relay: none; the earlier steps: 2 × HF on one cation; the atoms to which its halves are drawn: a cation and O)", "what_changes": "the surface and its site", "here": "bare rutile GeO₂(110); Ge and O"}, {"series": "A molecule parts over two of the surface's atoms (the etchant: HF; the proton's relay: none; the surface: bare rutile GeO₂(110); the atoms to which its halves are drawn: Ge and O; the earlier steps' gas: HF)", "what_changes": "the number of earlier steps on that atom", "here": "2"}, {"series": "A molecule parts over two of the surface's atoms (the etchant: HX; the proton's relay: none; the surface: bare rutile GeO₂(110); the earlier steps: 2 × HX on one Ge; the atoms to which its halves are drawn: Ge and O)", "what_changes": "the halogen X", "here": "F"}], "method": {"slab": "The slab was cut from the bulk crystal, with 4 trilayers, of which the lowest 2 are held. Its back is bare and relaxed. For this record DFT relaxed all but the 72 held atoms of the slab's 148 (Ge₄₈H₂O₉₆F₂), in a periodic cell of 10.62 by 10.62 Å at 72° (1.07 nm²) that is 27.5 Å high. The cell's sides and the held atoms' places were set beforehand, with our DFT code, another plane-wave PAW code.", "dft": "Plane-wave PAW DFT in VASP 6.6.1, with a cutoff of 500 eV, the Γ point alone, Gaussian smearing of 0.01 eV and a dipole correction. Each gas is one molecule in a box, at the same cutoff. The PAW datasets are VASP's F_GW_new, Ge_d, H_GW and O_GW_new, whose projectors are applied in real space on slabs. Structures were converged on r²SCAN+rVV10's own forces, to 0.03 eV/Å unless a doubt says otherwise, by our optimiser, in which a learned potential only chooses the next point. Each energy is then a single point from a fresh start, with its total moment held at a whole number. Where a closed shell on a slab had orbitals that polarise easily, or a narrow gap, a start with opposed moments was tried too, and a triplet if that won, if the gap was narrow or, in r²SCAN+rVV10, if one atom had filled and empty levels close together. A molecule with a small gap was tried at other total moments. Other methods began from r²SCAN+rVV10's moments, and on a slab kept an open shell's total. The lowest state is given, and that search can miss a lower one. The values in HSE06-D3(BJ), rev-vdW-DF2 and RPBE are such single points on r²SCAN+rVV10's structures, and not those methods' own minima or saddles. RPBE has no dispersion term, so can put a state that dispersion binds, as it does a large adsorbed molecule, far too high. Short launches in RPBE start each run, seed its spins, and print the charges of r²SCAN+rVV10's orbitals, which they then hold still. Their energies and forces, of which VASP can warn, aren't used. HSE06's exact exchange is on VASP's coarser grid (PRECFOCK = Fast), which by an estimate puts about 1% of such cases off by 0.02 to 0.05 eV, or over 10% of a small value.", "search": "Paths were searched with the potential PET-MAD (PET-MAD-S 1.6, learned from r²SCAN without spin), with D3(BJ) added. From 4 choices of reacting atoms it relaxed 240 poses with the bonds half made, tried to climb from 4 of them to saddles, and drove the bonds from 78 other starts, and found 0 paths. A path, or another reaction altogether, may exist. Beside those counts, a second search from 24 new starts, with another learned potential, offered DFT no further path.", "zero_point_terms": "They are harmonic, from the vibrations of 11 atoms at and around the reacting bonds, with all the others held. DFT's are from central differences of 0.03 Å, which soften the turning of an X–H, so that a free H₂'s or HF's reads up to about 200i cm⁻¹. "}, "known_errors": ["This sort of step hasn't been checked against measurements. Where 17 saddles from the same search were set against experiments, mostly for small molecules on silicon and metals, r²SCAN+rVV10's energy from the gas was off by 0.38 eV on average (70% of their mean size), and too low in 16. These checks, and any counts of repeated searches, are from calculations in our DFT code, another code. The quickest 26 of 28 steps that were searched afresh in both codes had the same sort of outcome, though in one a search found only a part of the path. Their r²SCAN+rVV10 barriers and other energies differed by a mean 0.018 eV (under 2%), and by at most 0.05 eV but for two reaction energies (0.13 and 0.28 eV), whose searches probably found different products. The other 2 weren't compared.", "In a random 44 steps with a whole barrier, a harder search from another seed moved that by a mean 0.04 eV (3%), and lowered no highest saddle by over 0.05 eV, but in two it found only a barrier 0.3 or 0.5 eV (5 or 48%) higher. Of eight with a partial or stray path, it lowered one by 1.05 eV (75% of those barriers' mean). Of 11 with no barrier, it gave a saddle in one. ", "Energies are electronic ones, extrapolated to no smearing, with no zero-point, thermal or entropy terms and no spin–orbit coupling. They hold for this slab and coverage, and the slab's size wasn't varied for this case.", "A surface that earlier steps prepared may not be in its lowest form. "], "doubts": ["Binding on this face changes with the number of layers. On the bare slab, split water is bound about 0.1 eV (7%) more weakly than with five or six.", "Some of these results are doubtful; see the notes after them."], "reacting_bonds": {"mechanism_searched": "The molecule's F goes to Ge. Its H is drawn towards O, but may end elsewhere.", "where_the_product's_search_began": "over two bonded atoms", "bonds_to_form": ["Ge115–F149"], "bonds_to_break": ["F149–H150"], "pairs_that_the_search_drew_together": ["O132–H150"], "bonds_free_to_break_or_stay": ["Ge115–O132"]}, "outcome": "No path for this step was found, so the barrier is unknown. The search ended thus: “The search with the potential found no path.” The product is the lowest that a separate search with the potential found, relaxed by DFT.", "values": [{"quantity": "barrier", "definition": "No path was found.", "eV": null}, {"quantity": "reaction energy, with further reactions", "definition": "The energy of the surface after the step less that of the reactants apart. It's negative where the step releases energy. In the surface after the step H150 lies 2.4 Å under Ge115, where it may not get directly from the gas. It isn't that of the equation as written, since other bonds have changed too (in the surface after the step, Ge115–O138 parted).", "eV": {"r²SCAN+rVV10": -0.7, "HSE06-D3(BJ)": -0.7, "rev-vdW-DF2": -0.49, "RPBE": -0.28}, "agreement": "The slab's 3 methods with dispersion agree on the sign, and span 0.21 eV, or 30% of r²SCAN+rVV10's value. RPBE, without dispersion, has the same sign as r²SCAN+rVV10.", "zero_point_term_to_add_eV": {"r²SCAN+rVV10": 0.13}}], "states": {"about": "All of these are r²SCAN+rVV10's, unless a key names another method. An atom's number is its place in the cell, and a bonded neighbour is any atom within about 1.3 times the sum of the covalent radii, which at a saddle can be a mere contact. Energies count from the surface before the step, with any arriving gas far away. Stiff vibrations are the harmonic ones above 1300 cm⁻¹, of the atoms around the reacting bonds alone. A slab's gap and edges are those of the whole thin slab at its k-points, surface states and underside included, so they aren't the material's own. Where a molecule has no bound empty level, its LUMO is a state of its box. The dipole is the whole cell's, and is positive where its positive end is on top. Bader's charges are from VASP's smooth valence density, in basins that critic2 found, and in tests lay up to 0.23 e from those of our DFT code (about 6% of Si's, and 10% of H's). ", "in_order": [{"state": "the surface before the step", "is": "a minimum", "lengths_Å": {"Ge115–O132": 2.01}, "bonded_neighbours_Å": {"Ge115": "F147 1.82, F145 1.82, O127 1.92, O138 1.92, O133 2.00, O132 2.01", "O132": "Ge120 1.83, Ge123 1.91, Ge115 2.01"}, "bader_charges_e": {"Ge115": 2.58, "O132": -1.25}, "gap_eV": {"r²SCAN+rVV10": 2.23, "HSE06-D3(BJ)": 3.46}, "band_edges_from_the_vacuum_eV": {"r²SCAN+rVV10": {"highest_filled": -7.95, "lowest_empty": -5.72}, "HSE06-D3(BJ)": {"highest_filled": -8.84, "lowest_empty": -5.38}}, "dipole_e_Å": 0.2}, {"state": "the arriving gas", "is": "a molecule of HF", "lengths_Å": {"F149–H150": 0.92}, "stiff_vibrations_per_cm": [4055], "bonded_neighbours_Å": {"F149": "H150 0.92", "H150": "F149 0.92"}, "bader_charges_e": {"F149": -0.77, "H150": 0.77}, "homo_lumo_gap_eV": {"r²SCAN+rVV10": 9.72, "HSE06-D3(BJ)": 10.73}}, {"state": "the surface after the step", "is": "a minimum", "energy_eV": -0.7, "lengths_Å": {"Ge115–F149": 1.74, "F149–H150": 3.23, "O132–H150": 1.01, "Ge115–O132": 3.34}, "stiff_vibrations_per_cm": [1309, 3000], "bonded_neighbours_Å": {"Ge115": "F145 1.73, F149 1.74, F147 1.76, O133 1.85, O127 1.93", "O132": "H150 1.01, Ge120 1.89, Ge123 1.90", "F149": "Ge115 1.74", "H150": "O132 1.01"}, "bader_charges_e": {"Ge115": 2.63, "O132": -1.29, "F149": -0.7, "H150": 0.68, "sum over the atoms from the gas": -0.02}, "gap_eV": {"r²SCAN+rVV10": 2.25, "HSE06-D3(BJ)": 3.49}, "band_edges_from_the_vacuum_eV": {"r²SCAN+rVV10": {"highest_filled": -7.86, "lowest_empty": -5.61}, "HSE06-D3(BJ)": {"highest_filled": -8.76, "lowest_empty": -5.27}}, "dipole_e_Å": 0.22, "other_bonds_since_the_reactants": "Ge115–O138 parted"}]}, "structures": {"about": "Positions in Å of the reacting groups and the atoms that hold them, with the vacuum along +z. The minima and saddles are r²SCAN+rVV10's. The slab is periodic in its plane, so two bonded atoms may be printed a cell apart.", "the surface before the step": "Ge115 8.80 2.52 17.55; Ge120 6.51 0.89 16.48; Ge123 5.78 4.15 16.76; O127 9.29 4.29 16.99; O132 6.96 2.64 16.76; O133 10.63 2.40 16.75; O138 8.30 0.75 16.99; F145 7.88 3.19 18.98; F147 9.71 1.85 18.97", "the surface after the step": "Ge115 9.69 3.08 18.41; Ge120 6.58 0.81 16.48; Ge123 5.77 4.18 16.72; O127 9.37 4.33 16.99; O132 6.92 2.67 16.60; O133 10.77 2.48 17.03; O138 8.26 0.68 16.96; F145 10.85 4.16 19.12; F147 9.94 1.70 19.48; F149 8.14 3.31 19.16; H150 7.71 2.80 16.00"}, "notes_on_the_results": {"doubts": ["By the surface after the step, Ge115–O138 parted too. The search didn't ask for that, and the energies include it."]}, "run_times": ["search for the lowest product with the learned potential PET-MAD and D3(BJ), 3 runs (146 to 150 atoms): 305 to 874 s each on 16 vCPUs (AMD EPYC, Intel Xeon).", "r²SCAN+rVV10 relaxation in VASP, with the learned potential PET-MAD choosing the steps, 8 runs (144 to 150 atoms): 614 to 3,980 s each on 32 vCPUs (AMD EPYC, Intel Xeon).", "r²SCAN+rVV10 single point in VASP, after a rough start in RPBE, 8 runs (144 to 150 atoms): 515 to 764 s each on 32 vCPUs (AMD EPYC, Intel Xeon).", "r²SCAN+rVV10 relaxation of a molecule in VASP, with the learned potential PET-MAD choosing the steps (2 atoms): 112 s on 8 vCPUs (AMD EPYC).", "r²SCAN+rVV10 single point of a molecule in VASP, after a rough start in RPBE (2 atoms): 94 s on 8 vCPUs (AMD EPYC).", "relaxations with the learned potential PET-MAD and D3(BJ) (148 atoms): 339 s on 8 vCPUs (AMD EPYC).", "search for the step's paths with the learned potential PET-MAD and D3(BJ), 2 runs (150 atoms): 6,822 to 9,682 s each on 16 vCPUs (AMD EPYC).", "starts for a second search with the learned potential PET-MAD and D3(BJ), 2 runs (150 atoms): 220 to 453 s each on 8 vCPUs (AMD EPYC, Intel Xeon).", "searches for saddles and their ends with a learned potential, and not DFT, 2 runs (150 atoms): 148 to 200 s each on one shared H100.", "r²SCAN+rVV10 search for saddles and their ends in VASP, with the learned potential PET-MAD choosing the steps (150 atoms): 87,009 s on 32 vCPUs (AMD EPYC).", "rev-vdW-DF2 single point of a molecule in VASP, after a rough start in RPBE (2 atoms): 34 s on 8 vCPUs (AMD EPYC).", "RPBE single point of a molecule in VASP, after a rough start in RPBE (2 atoms): 20 s on 8 vCPUs (AMD EPYC).", "HSE06-D3(BJ) single point of a molecule in VASP, after a rough start in RPBE (2 atoms): 30 s on 8 vCPUs (AMD EPYC).", "rev-vdW-DF2 single point in VASP, after a rough start in RPBE, 2 runs (148 to 150 atoms): 619 to 624 s each on 16 vCPUs (AMD EPYC).", "RPBE single point in VASP, after a rough start in RPBE, 2 runs (148 to 150 atoms): 326 to 422 s each on 16 vCPUs (AMD EPYC, Intel Xeon).", "HSE06-D3(BJ) single point in VASP, after a rough start in RPBE, 2 runs (148 to 150 atoms): 930 to 1,428 s each on 32 vCPUs (AMD EPYC, Intel Xeon).", "r²SCAN+rVV10 force constants by finite differences in VASP, 2 runs (148 to 150 atoms): 8,170 to 9,090 s each on 32 vCPUs (AMD EPYC).", "r²SCAN+rVV10 force constants by finite differences in VASP (2 atoms): 263 s on 8 vCPUs (AMD EPYC)."]}